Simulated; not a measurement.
{"film": "amorphous Ga–Zn oxide (Ga:Zn = 2:1)", "defect": "one added H", "method": "Plane-wave PAW DFT in VASP 6.6.1, with the potentials In_d, Ga_d_GW, Zn, O and H, at 450 eV, in a periodic amorphous cell of about 72 metal atoms, made self-consistent at the one k-point (¼, ¼, ¼). Each run begins with a rough one in PBEsol, which in a charged cell gives a BRMIX warning, as it starts from neutral atoms. Every run is a single point at a structure that r²SCAN relaxed in our DFT code, in a cell that a learned potential had quenched. A defect's structure is a minimum from a search about one site. It needn't be the lowest there, nor its charge the stable one. The cell has one defect for about 100 O, and a uniform background cancels any charge. Its O are matched to the perfect film's by the least movement, which also names any vacant site, and a distance from the defect is from the nearest of that site and its H. r²SCAN and LAK are meta-GGAs, and HSE06 is a screened hybrid. A quadrupole coupling, as NMR sees it, is C_Q = eQV_zz/h, where V_zz is the largest principal value in size of the electric field gradient at the nucleus, with the atoms at rest and no spin. η is that tensor's asymmetry, from 0 to 1, and near 1 the sign of C_Q means little. Q is 2.85783 for ²H, −25.58 for ¹⁷O, 772 for ¹¹⁵In, 107 for ⁷¹Ga and 122 for ⁶⁷Zn, in mb (Pyykkö, Mol. Phys. 116, 1328, 2018), the last good to 8%. The cores are frozen, so their polarisation is left out. The atoms described are any H, any hydroxyl's O, the nearest metal to any H on metal and, where electrons are trapped, the nearby metal or pair of metals whose spheres gain most s electrons in r²SCAN. Beside an H, those must also match the metals that hold the electrons in our DFT code. If that leaves no O or no metal, the most changed one is added, which is that within 4 Å whose 1s level the defect moves most, up or down. In, Ga and Zn count as bonded to O within 2.65, 2.35 and 2.5 Å, and to H within 2.45, 2.2 and 2.25, and H to O within 1.3.", "film's_making": "The film is modelled by 8 cubic, periodic and stoichiometric cells of 168 atoms, with no surface and no hydrogen of their own. A learned potential cooled each from a melt, at 10 K/ps from 1,900 to 700 K, at no pressure. r²SCAN relaxed the cells to zero pressure, though a cube keeps a shear stress of about 1 GPa, and aged them: it put a vacancy (neutral, and +2) or a proton at each O, or a hydride beside each metal atom, relaxed, undid that and relaxed again, and kept any form that was over 0.04 eV lower with no O–O or metal–metal bond. A wider search can still find lower ones. A sputtered or ALD film isn't made so, and its structure may differ.", "known_errors": "Against PySCF's r²SCAN with all electrons in 11 small molecules, the gradients at In, Ga and Zn were on average 10 to 12% too small with the usual potentials, and 2 to 4% with semicore ones, which free the next s and p shells. With either they were about 4% too small at O, and 3% too large at H. In four cells of amorphous InGaZnO₄, semicore potentials raised In's by 10%, Ga's by 9% and Zn's by 4%. No value here is corrected for that. In five defects' cells with the usual potentials, a cutoff of 600 eV or four k-points moved an element's in r²SCAN by under 1% on average. No larger cell was tried, and no second code has repeated a film.", "lab_check": "Against seven measured couplings of Zn, Ga and O in crystalline oxides and hydroxides, r²SCAN's median miss was 20%, which misses our bar of 15%, LAK's 20% and HSE06's 18%. r²SCAN's were 20 to 26% too small at three Ga, 43% at the one Zn, and up to 17% too large at three O. With semicore potentials, which we tried afterwards, its median miss was 18%. We found none at In or H, or in a film.", "series": "Quadrupole couplings: added H atoms in amorphous Ga–Zn oxide (Ga:Zn = 2:1)", "cell": {"name": "cell 4, site 104", "atoms_with_no_defect": "Ga48 Zn24 O96", "side_Å": 12.8, "film's_density_g/cm³": 5.08}, "charge": "+1", "hydrogen_is": "a hydroxyl", "atoms_within_4_Å_of_the_defect_or_described_below,_by_their_numbers_in_this_cell,_xyz_in_Å": "H 168: 0.00 0.00 0.00; O 104: -0.04 -0.11 -1.01; O 118: -0.08 0.42 1.56; Ga 34: -1.34 1.00 -1.77; Ga 47: 1.42 -0.81 -1.97; Zn 61: 1.14 -0.98 2.09; Ga 13: 0.50 2.14 1.43; O 87: 2.42 -0.74 0.69; O 99: -0.87 2.54 0.14; O 154: -2.86 0.79 -0.70; O 140: -2.45 -1.32 1.25; O 159: 2.12 2.14 0.58; Zn 65: -1.68 0.03 2.67; Ga 32: 3.13 0.76 -0.08; O 137: 0.20 -2.70 1.75; Ga 16: -2.58 2.06 0.64; O 81: 3.03 0.09 -1.78; Ga 17: -3.43 -0.95 -0.27; O 107: 1.65 -2.61 -1.82; O 84: -0.77 2.64 -2.37; Ga 10: -1.63 -2.91 1.56; O 102: -1.66 0.13 -3.36; O 117: 1.29 -0.10 -3.67", "nuclei": [{"nucleus": "²H of atom 168", "is": "a hydroxyl's H", "neighbours_(and_how_many_O_each_metal_has)": "nearest O at 1.015 and 1.61 Å; its O has Ga at 1.88 Å (4 O), Ga at 1.88 Å (4 O)", "C_Q_MHz": {"r²SCAN": 0.162, "LAK": 0.159, "HSE06": 0.162}, "η": {"r²SCAN": 0.12, "LAK": 0.12, "HSE06": 0.12}}, {"nucleus": "¹⁷O of atom 104", "is": "a hydroxyl's O", "neighbours_(and_how_many_O_each_metal_has)": "Ga at 1.88 Å (4 O), Ga at 1.88 Å (4 O); H at 1.015 Å", "from_the_defect_Å": 1.01, "in_the_perfect_film": "Ga at 1.83 Å (4 O), Ga at 1.84 Å (5 O), Zn at 2.02 Å (4 O)", "moved_from_there_Å": 0.19, "in_the_perfect_film_in_r²SCAN": {"C_Q_MHz": 5.23, "η": 0.65}, "C_Q_MHz": {"r²SCAN": 6.7, "LAK": 6.39, "HSE06": 6.9}, "η": {"r²SCAN": 0.36, "LAK": 0.45, "HSE06": 0.34}}, {"nucleus": "⁶⁷Zn of atom 61", "is": "the most changed metal within 4 Å", "neighbours": "O at 1.91, 1.93, 1.99 and 2.05 Å; nearest metal Zn at 2.97 Å", "from_the_defect_Å": 2.57, "in_the_perfect_film": "O at 1.90, 1.91, 1.96 and 2.02 Å; nearest metal Ga at 3.07 Å", "moved_from_there_Å": 1.38, "in_the_perfect_film_in_r²SCAN": {"C_Q_MHz": 11.9, "η": 0.63}, "C_Q_MHz": {"r²SCAN": 10.8, "LAK": 10.9, "HSE06": 11.0}, "η": {"r²SCAN": 0.21, "LAK": 0.23, "HSE06": 0.22}}], "other_atoms_within_4_Å": {"columns": "the atom (and its neighbours), its distance from the defect in Å, C_Q in MHz in the perfect film in r²SCAN, the same here in r²SCAN, LAK and HSE06, and η here in r²SCAN", "rows": ["O 118 (GaZn2) 1.61 5.26 -3.45 -3.32 -3.57 0.57", "Ga 34 (4 O, was 5 O) 2.44 -9.5 -8.5 -8.7 -8.8 0.88", "Ga 47 (4 O) 2.56 14.6 -15.0 -15.1 -15.4 0.58", "Ga 13 (4 O) 2.62 27.5 25.3 25.6 26.3 0.64", "O 87 (GaZn2) 2.62 4.63 -3.18 -2.98 -3.33 0.95", "O 99 (Ga3, was Ga4) 2.69 -2.39 4.05 3.85 4.18 0.49", "O 154 (Ga3) 3.05 3.95 4.27 4.00 4.45 0.43", "O 140 (Ga2Zn, was Ga2) 3.05 5.35 6.22 5.80 6.41 0.45", "O 159 (Ga2Zn) 3.07 5.78 5.55 5.14 5.75 0.87", "Zn 65 (4 O) 3.15 23.9 13.3 13.7 13.6 0.81", "Ga 32 (4 O) 3.22 13.3 -12.8 -12.9 -13.3 0.68", "O 137 (Ga2Zn) 3.23 5.19 5.48 5.02 5.69 0.47", "Ga 16 (4 O) 3.37 -18.0 -18.1 -18.1 -19.0 0.32", "O 81 (Ga2Zn) 3.51 3.07 3.38 3.10 3.56 0.10", "Ga 17 (4 O) 3.57 -15.9 -14.3 -14.4 -15.2 0.16", "O 107 (Ga2Zn) 3.58 4.91 5.11 4.76 5.28 0.56", "O 84 (Ga3) 3.63 -4.30 -4.61 -4.32 -4.81 0.95", "Ga 10 (4 O) 3.68 -15.0 12.3 12.3 12.8 0.66", "O 102 (Ga2Zn) 3.75 4.45 4.54 4.15 4.74 0.03", "O 117 (Ga2Zn) 3.89 4.24 4.39 4.08 4.56 0.67"]}, "run_times": ["r²SCAN ground state, with core levels and field gradients, in VASP, 2 runs (168 to 169 atoms): 574 to 762 s each on 16 vCPUs (AMD EPYC).", "LAK ground state, with core levels and field gradients, in VASP (169 atoms): 674 s on 16 vCPUs (AMD EPYC).", "HSE06 ground state, with core levels and field gradients, in VASP (169 atoms): 2,832 s on 16 vCPUs (AMD EPYC)."]}